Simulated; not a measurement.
{"formula": "Y2Ir2Si2C", "space_group": "C2/m", "property": "relaxed structure and formation energy", "method": {"name": "r²SCAN", "program": "dft", "known_error": "On alloys and other crystals with few anions or none in our tests, it missed measured formation enthalpies by 0.05 eV per atom and volumes by 1.5% on average. Its competing phases and elements may have used any of our builds. Put on one zero, their energies agreed within 0.13 meV per atom in nine of ten, but about one magnetic run in fifty ended in another state."}, "notes": ["A learned potential took the relaxation's first steps, and DFT finished it. No distortion of lower symmetry was looked for, except any that an order of spins or orbitals brings, so the crystal may be unstable against one.", "The values with spin–orbit coupling rest on a further run, with no atom moved. All the others leave it out.", "The hull is built from a list of measured and predicted phases of these elements, in the same method. Most of those were relaxed by a learned potential and then loosely by DFT, which in a few left the potential's cell as it was.", "In our tests the cohesive energies of 22 transition metals missed by 0.4 eV per atom on average, and a compound carries its elements' errors in proportion.", "The states at the Fermi level are averaged over about 0.1 eV.", "Our list of phases has no other structure of this formula, so none was compared."], "structure": {"cell": {"a": 10.902, "b": 3.989, "c": 6.948, "beta": 129.26}, "sites": [["Y", "4i", 0.432, 0, 0.6984], ["Ir", "4i", 0.2058, 0, 0.0992], ["Si", "4i", 0.1465, 0, 0.686], ["C", "2a", 0, 0, 0]], "relaxed_in": "r²SCAN", "before_relaxation": {"source": "a calculated one from the Alexandria database", "space_group": "C2/m", "cell": {"a": 10.957, "b": 4.004, "c": 6.966, "beta": 129.14}, "sites": [["Y", "4i", 0.4324, 0, 0.6991], ["Ir", "4i", 0.2066, 0, 0.0999], ["Si", "4i", 0.146, 0, 0.6838], ["C", "2a", 0, 0, 0]]}}, "values": {"formation_energy_eV_per_atom": -0.908, "energy_above_hull_meV_per_atom": 93, "cohesive_energy_eV_per_atom": 6.54, "band_gap_eV": 0.0, "states_at_fermi_level_per_eV_per_atom": 0.4, "unenhanced_sommerfeld_coefficient_mJ_per_K2_per_mol_of_atoms": 0.95, "density_g_per_cm3": 8.95, "volume_Å3_per_atom": 16.71, "magnetic_order": "none", "formation_energy_with_spin_orbit_eV_per_atom": -0.901, "band_gap_with_spin_orbit_eV": 0.0, "states_at_fermi_level_with_spin_orbit_per_eV_per_atom": 0.42, "dimensions_of_bonding": 3, "is_polar": false, "nearest_neighbours_Å": {"Ir–C": 1.88, "Ir–Si": 2.4, "Y–C": 2.64}, "neighbours": {"Y": "2 C at 2.64 Å (98° apart), 5 Si (2 at 2.99, 1 at 3.06 and 2 at 3.12 Å), 6 Ir at 3.18 to 3.30 Å and 3 Y (1 at 3.45 and 2 at 3.67 Å)", "Ir": "1 C at 1.88 Å, 3 Si (2 at 2.40 and 1 at 2.51 Å), 2 Ir at 2.91 Å and 6 Y at 3.18 to 3.30 Å", "Si": "3 Ir (2 at 2.40 and 1 at 2.51 Å), 1 Si at 2.54 Å and 5 Y (2 at 2.99, 1 at 3.06 and 2 at 3.12 Å)", "C": "2 Ir at 1.88 Å (180° apart) and 4 Y at 2.64 Å [CIr₂Y₄ octahedron, angles 82 to 98°]"}, "lowest_mixture_of_other_formulas": [{"formula": "YIr2Si2", "space_group": "I4/mmm", "share_of_atoms": 0.408, "formation_energy_eV_per_atom": -1.175, "structure_is_from": "the Materials Project"}, {"formula": "YIrSi", "space_group": "Pnma", "share_of_atoms": 0.367, "formation_energy_eV_per_atom": -1.143, "structure_is_from": "the Materials Project"}, {"formula": "Y4C7", "space_group": "P2_1/c", "share_of_atoms": 0.225, "formation_energy_eV_per_atom": -0.451, "structure_is_from": "the Materials Project"}], "energy_above_that_mixture_meV_per_atom": 93}, "notes_on_the_results": {"notes": ["The formation energy is relative to hcp Y (ferromagnetic in r²SCAN, unlike the real metal; the moments lower that metal by about 40 meV per Y atom), fcc Ir, diamond Si and graphite.", "No lower state came from starting with parallel or opposed spins."]}, "run_times": {"relaxation_and_ground_state": ["The learned potential PET-MAD, first guess at the structure, which DFT may not use (7 atoms): 11 s on 4 vCPUs (Intel Xeon).", "r²SCAN single point, 8 runs (7 atoms): from 11 s (288 k-points, light settings) to 35 s (288 k-points, spin-polarised, light settings) on 4 vCPUs (Intel Xeon), summing to 3.0 min.", "r²SCAN single point, 4 runs (14 atoms, spin-polarised, light settings): from 7 s (144 k-points) to 15 s (160 k-points) on 16 vCPUs, summing to 46 s.", "r²SCAN relaxation, 2 runs (7 atoms): 8 s (360 k-points, 6 steps) and 8 s (756 k-points, 5 steps) on 16 vCPUs (AMD EPYC).", "r²SCAN single point with band energies (7 atoms, 360 k-points, bands at 482 k-points): 7 s on 16 vCPUs (Intel Xeon).", "r²SCAN single point with density of states (7 atoms, 240 k-points, 1,920-point k-mesh for the density of states): 11 s on 16 vCPUs (Intel Xeon).", "r²SCAN+SOC single point with density of states (7 atoms, 240 k-points, 1,920-point k-mesh for the density of states): 17 s on 16 vCPUs (AMD EPYC).", "Together these used 38 vCPU-minutes."]}}